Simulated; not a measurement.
{"formula": "NaCuAlF6", "space_group": "P-31c", "property": "band gap", "method": {"name": "HSE06, without phonons or spin–orbit coupling", "program": "dft", "known_error": "In our tests on 44 magnetic insulators of 3d metals, HSE06 missed the measured gap, mostly an edge of absorption, by 0.7 eV on average, and was usually too wide."}, "notes": ["The least direct gap is taken within one spin.", "HSE06's band edges were sought on its k-mesh, at points where the ground state's bands lie at or near their edges, and where its own levels pointed to a narrower gap. So a place that symmetry doesn't fix is usually taken from those bands, and is only rough.", "Excitations within a partly filled d shell can absorb light far below this gap.", "Coordinates of k are in the reciprocal axes of the conventional cell.", "The remaining notes are on the crystal's structure and ground state.", "r²SCAN can choose the wrong magnetic order, or give one to a crystal that really has none."], "caution": "The crystal's structure or ground state is in some doubt; see the notes after the results.", "structure": {"cell": {"a": 5.092, "c": 9.593}, "sites": [["Na", "2b", 0, 0, 0], ["Cu", "2c", "1/3", "2/3", 0.25], ["Al", "2d", "2/3", "1/3", 0.25], ["F", "12i", 0.031, 0.3796, 0.644]], "relaxed_in": "r²SCAN", "starting_structure": "a calculated one from the Alexandria database"}, "values": {"band_gap_eV": 4.42, "gap_type": "indirect", "valence_top_at": "Γ", "conduction_bottom_at": "near k = (0.47, −0.23, 0.47)", "least_direct_gap_eV": 4.47, "least_direct_gap_at": "near k = (0.39, −0.19, 0.5)", "sizes_of_the_largest_moments_within_atomic_spheres_μB": {"Cu": 0.83}}, "ground_state": {"method": "r²SCAN", "program": "dft", "energy_above_hull_meV_per_atom": 25, "band_gap_eV": 1.11, "magnetic_order": "ferromagnetic", "kind_of_order_is_decided_in_this_method": false}, "notes_on_the_results": {"notes": ["Both edges belong to the minority spin.", "The remaining notes are on the crystal's structure and ground state.", "The magnetic order is undecided, since the lowest states are too close to rank with confidence.", "A distortion to a lower symmetry strains the crystal by up to 2.1% and shifts atoms by up to 0.08 Å, which is averaged out in the structure that is given."]}, "run_times": {"this_property": ["HSE06 single point with band energies (18 atoms, 32 k-points, bands at 2 k-points, spin-polarised): 19 s on 16 vCPUs (AMD EPYC)."]}}